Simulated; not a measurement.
{"formula": "CaZn3F8", "space_group": "Cm", "property": "orbital make-up of the electronic states", "method": {"name": "r²SCAN, with Löwdin's projections of the states", "program": "our DFT code", "known_error": "In our tests on 61 crystals, our DFT code and VASP agreed within 0.05 eV on a centre and 1 point on a share nine times in ten, but another choice of orbitals often changes a share by 10 to 60% of itself, and typically moves a centre by 0.1 eV, or by 0.3 for an early metal's d and 0.7 for a metal's p."}, "notes": ["Our DFT code projects the states on free atoms' orbitals, made orthogonal by Löwdin's method, and our own script averages over energy, so counts and shares are approximate.", "A shell's centre is the mean energy of the middle 80% of its filled states, over all its element's atoms, and its marks are the means around their 10% and 90% points. Its count includes its share of the bonds, so a formally empty shell has one too.", "What a shell has below the lowest energy that is counted, as in the 2s bands of N, O and F, is left out, so its count can be short.", "In our tests against measurement (in arXiv:1505.05245 and arXiv:2007.11150), r²SCAN put the d states of Zn and Cd 1.6 to 3.2 eV too high.", "Energies are from the valence-band top, and states are counted down to −12 eV, or −17 for Zn 3d. A shell may have gaps between its marks, so its centre is a mean and needn't be a level. Weight in a distant band can pull a mark far out, and the centre too.", "The shares of the highest filled and the lowest empty state are means over any states that are degenerate with them. Those within 0.3 eV can differ, since a flatter band nearby can outweigh that state.", "The empty d shell of Ca is projected on for the shares, and not for the counts.", "The d shell of Ca is wide enough to take in part of the neighbours' states, so its weight in the filled states can be too high.", "The remaining notes are on the crystal's structure and ground state.", "The gap of a halide in r²SCAN is typically 25 to 35% too narrow, by our tests."], "caution": "Some of these results are doubtful; see the notes after them.", "values": {"filled_shells": {"Zn 3d": {"electrons_per_atom": 10.0, "centre_eV": -3.06, "lower_mark_eV": -4.8, "upper_mark_eV": -1.0}, "F 2p": {"electrons_per_atom": 5.8, "centre_eV": -2.73, "lower_mark_eV": -5.0, "upper_mark_eV": -1.0}}, "shares_within_0.3_eV_of_the_valence_band_top_percent": {"F 2p": 59, "Zn 3d": 40, "the rest": 1}, "shares_within_0.3_eV_of_the_conduction_band_bottom_percent": {"F 2p": 4, "the rest": 95}, "shares_of_the_highest_filled_state_percent": {"F 2p": 60, "Zn 3d": 39, "the rest": 1}, "shares_of_the_lowest_empty_state_percent": {"F 2p": 3, "the rest": 97}}, "structure": {"cell": {"a": 12.441, "b": 3.9, "c": 6.498, "beta": 95.26}, "sites": [["Ca", "2a", 0, 0, 0], ["Zn", "2a", 0.1715, 0, 0.5673], ["Zn", "2a", 0.282, 0, 0.1366], ["Zn", "2a", 0.4728, 0, 0.5203], ["F", "2a", 0.1365, 0, 0.2487], ["F", "2a", 0.1794, 0, 0.8729], ["F", "2a", 0.3141, 0, 0.462], ["F", "2a", 0.4589, 0, 0.2098], ["F", "2a", 0.4603, 0, 0.8263], ["F", "2a", 0.6403, 0, 0.5563], ["F", "2a", 0.819, 0, 0.0864], ["F", "2a", 0.9989, 0, 0.5697]], "relaxed_in": "r²SCAN", "starting_structure": "a calculated one from the Alexandria database"}, "ground_state": {"method": "r²SCAN", "program": "our DFT code", "energy_above_hull_meV_per_atom": 58, "magnetic_order": "none"}, "notes_on_the_results": {"notes": ["The rest of the states lies in shells that aren't named, such as most elements' outer s, or in no orbital, as between the atoms. At the conduction-band bottom it is so large that the named shells are a poor description. Most metals' empty p shells aren't projected on, so their neighbours' counts and shares take in part of that weight."]}, "run_times": {"this_property": ["Our DFT code, r²SCAN single point with density of states, 2 runs (12 atoms, 196 k-points, 2,025-point k-mesh for the density of states): 45 to 59 s each on 16 vCPUs (AMD EPYC).", "Of these, the runs added for the analysis of the shells (methods run: r²SCAN) used 16 vCPU-minutes.", "Of these, the runs added for the analysis of the band edges (methods run: r²SCAN) used 12 vCPU-minutes.", "A calculation may also rest on runs that weren't added for it."]}}